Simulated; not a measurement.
{"formula": "CsRbAl2F8", "space_group": "R-3", "property": "band gap", "method": {"name": "HSE06, without phonons or spin–orbit coupling, but for the values that name the coupling", "program": "dft"}, "notes": ["HSE06's band edges were sought on its k-mesh, at points where the ground state's bands lie at or near their edges, and where its own levels pointed to a narrower gap. So a place that symmetry doesn't fix is usually taken from those bands, and is only rough.", "Coordinates of k are in the reciprocal axes of the conventional cell."], "caution": "The crystal's structure or ground state is in some doubt; see the notes after the results.", "structure": {"cell": {"a": 6.381, "c": 19.664}, "sites": [["Cs", "3a", 0, 0, 0], ["Rb", "3b", 0, 0, 0.5], ["Al", "6c", 0, 0, 0.2598], ["F", "6c", 0, 0, 0.3454], ["F", "18f", 0.0342, 0.2652, 0.767]], "relaxed_in": "r²SCAN", "starting_structure": "a calculated one from the Alexandria database"}, "values": {"band_gap_eV": 8.96, "gap_type": "indirect", "valence_top_at": "near k = (0.08, 0.26, 1.03)", "conduction_bottom_at": "Γ", "least_direct_gap_eV": 9.12, "least_direct_gap_at": "Γ", "band_gap_with_spin_orbit_eV": 8.96}, "ground_state": {"method": "r²SCAN", "program": "dft", "energy_above_hull_meV_per_atom": 112, "band_gap_eV": 7.61, "magnetic_order": "none"}, "notes_on_the_results": {"notes": ["Spin–orbit coupling doesn't change the gap in r²SCAN on this structure, and so is taken not to change HSE06's.", "The remaining notes are on the crystal's structure and ground state.", "The crystal's relaxation moved far from the starting structure."], "on_the_method": {"known_error": "In our tests on 19 halides to which it gave over 6 eV, HSE06 was 2 eV narrower than the measured gap on average."}}, "run_times": {"this_property": ["HSE06 single point with band energies (12 atoms, 25 k-points, bands at 4 k-points): 15 s on 16 vCPUs (Intel Xeon).", "r²SCAN+SOC single point with band energies (12 atoms, 50 k-points, with a search for the band edges over many further k-points): 9 s on 16 vCPUs (Intel Xeon).", "Together these used 6.4 vCPU-minutes.", "Of these, the runs added for a study of the band edges with spin–orbit coupling (methods run: r²SCAN+SOC) used 2.4 vCPU-minutes.", "A calculation may also rest on runs that weren't added for it."]}}